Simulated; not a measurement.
{"formula": "Ce3ReN6", "space_group": "Cmc2_1", "property": "Bader charges", "method": {"name": "r²SCAN, with Bader's analysis of the density", "program": "our DFT code", "known_error": "In our tests on over 100 crystals, our DFT code's and VASP's mean charges of an element differed by 0.01 e in the median, and by about 0.3 e at most, in perchlorates, where our DFT code's match a calculation with all the electrons."}, "notes": ["Sites are numbered by element in the order of the structure's list, and are given only where an element's atoms differ by 0.05 e or more.", "A Bader charge is not an oxidation state: in a salt it's usually smaller, and in an alloy it also counts how the atoms share the space.", "Our own script averages the atoms' charges, and gives any maximum of the density on a bond between two like atoms of a non-metal or metalloid to those atoms.", "Electrons between the atoms, as in an electride, count as an atom's unless the density has a maximum there.", "The values leave out spin–orbit coupling.", "The remaining notes are on the crystal's structure and ground state.", "r²SCAN leaves the 4f electron of trivalent Ce at the Fermi level, which can make an insulator a metal. A partly filled 4f shell has several states in r²SCAN, and a calculation can end in one that is up to 0.1 eV per atom above the lowest.", "r²SCAN can give a metal moments that are too large, or that the real one lacks, and can choose the wrong order."], "caution": "The crystal's structure or ground state is in some doubt; see the notes after the results.", "values": {"mean_charges_e": {"Ce": 2.08, "Re": 2.22, "N": -1.41}, "charges_of_unlike_sites_e": {"N1": -1.43, "N2": -1.36, "N3": -1.35, "N4": -1.49}, "mean_basin_volumes_Å3": {"Ce": 17.3, "Re": 13.0, "N": 14.8}}, "structure": {"cell": {"a": 9.259, "b": 11.812, "c": 5.625}, "sites": [["Ce", "4a", 0, 0.0981, 0], ["Ce", "8b", 0.2011, 0.3985, 0.0232], ["Re", "4a", 0, 0.304, 0.5731], ["N", "4a", 0, 0.2877, 0.2503], ["N", "4a", 0, 0.4486, 0.6796], ["N", "8b", 0.1522, 0.241, 0.7245], ["N", "8b", 0.1561, 0.0079, 0.2657]], "relaxed_in": "r²SCAN", "starting_structure": "a calculated one from the Alexandria database"}, "ground_state": {"method": "r²SCAN", "program": "our DFT code", "energy_above_hull_meV_per_atom": 0, "magnetic_order": "ferromagnetic", "kind_of_order_is_decided_in_this_method": false}, "notes_on_the_results": {"notes": ["The remaining notes are on the crystal's structure and ground state.", "The magnetic order is undecided, since the lowest states are too close to rank with confidence.", "Spin–orbit coupling takes the ground state's density of states at the Fermi level from 0.65 to 0.87 per eV per atom. So large a change may come from a sharp peak, and is then unreliable."]}, "run_times": {"this_property": ["Our DFT code, r²SCAN single point with Bader charges (20 atoms, 288 k-points, spin-polarised): 3.1 min on 16 vCPUs (AMD EPYC)."]}}